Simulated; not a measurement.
{"formula": "MgCdO2", "space_group": "R-3m", "property": "point defect", "of": {"defect": "N on O's site"}, "method": {"name": "r²SCAN supercell at one k-point, searched from several starting structures in PBEsol, relaxed in VASP, given its energies by single points in our DFT code, corrected for its size, and set against HSE06's band edges", "program": "VASP 6.6.1 for the supercells' structures, with our DFT code for their energies, our DFT code for the band edges and the permittivity, our DFT code for the search for higher spins, and pydefect 0.10.1 for the correction", "known_error": "Twenty-four acceptors' levels were 0.26 eV from measured ones on average, and mostly too deep; formation energies were 0.5 eV off for Schottky and Frenkel pairs, nearly all in halides, and a like calculation of neutral oxygen vacancies was 0.8 eV off. All those tests but the oxygen vacancies' had VASP's energies for the supercells, and not our DFT code's. For those energies the cells weren't relaxed again in our DFT code, which would usually change the energies only slightly. A capture's relaxation and emission peak are more sensitive to that."}, "notes": ["Charges from +3 to −1 were calculated, in a supercell of 72 atoms whose images lie 9.5 Å apart. There, at one mean-value k-point, away from Γ, VASP relaxed 19 defect structures with PBEsol, and then, with r²SCAN, the best at each charge that the defect held. A relaxation stops, often at its first step in the second functional, once it is predicted to gain under 4 meV more in the first or 8 meV in the second, and that gain is counted. One that runs out of steps may have up to 50 meV left. The size correction (after Kumagai and Oba) uses a static permittivity of 13.5 to 14.9 by axis.", "The remaining notes are on the crystal's structure and ground state.", "The gap of an oxide of Zn, Cd, In or tetravalent Sn in r²SCAN is often half the real one."], "caution": "Some of these results are doubtful; see the notes after them.", "values": {"host_band_gap_eV": 2.93, "stable_charges": null, "transition_levels": [{"charges": "+3/+1", "above_valence_band_eV": null, "below_conduction_band_eV": null}, {"charges": "+1/0", "above_valence_band_eV": null, "below_conduction_band_eV": null}, {"charges": "0/-1", "above_valence_band_eV": null, "below_conduction_band_eV": null}], "formation_energy_with_fermi_level_at_valence_band_top_eV": {"+3": null, "+2": null, "+1": null, "0": 3.79, "-1": 5.59}, "formation_energy_with_fermi_level_in_mid_gap_eV": 3.79, "growth_for_these_energies": {"favours_the_defect": "most", "chemical_potentials_from_elements_at_0_K_eV": {"N": -1.03, "O": -2.51}, "in_equilibrium_with": ["the phases into which the crystal would decompose, in its place", "elemental Cd", "N₂ gas at 1000 K and 1 bar", "solid CdO from the Materials Project"]}, "unpaired_electrons": {"+3": null, "+1": null, "0": 1, "-1": 0}, "capture_of_a_carrier": {"charge_before": -1, "captures": "hole", "zero_phonon_line_eV": 1.8, "relaxation_energy_eV": null, "mean_phonon_energy_meV": null, "huang_rhys_factor": null, "classical_barrier_to_nonradiative_capture_eV": null, "emission_peak_if_radiative_eV": null, "emission_width_at_300_K_eV": null}}, "structure": {"cell": {"a": 3.139, "c": 15.717}, "sites": [["Mg", "3a", 0, 0, 0], ["Cd", "3b", 0, 0, 0.5], ["O", "6c", 0, 0, 0.2604]], "relaxed_in": "r²SCAN", "starting_structure": "a calculated one from the Open Quantum Materials Database"}, "ground_state": {"method": "r²SCAN", "program": "our DFT code", "energy_above_hull_meV_per_atom": 59, "magnetic_order": "none"}, "notes_on_the_results": {"notes": ["Aligned by the mean electrostatic potential, HSE06's valence-band top lies 0.76 eV below r²SCAN's, and its conduction-band bottom 0.13 eV above r²SCAN's, whose gap is 2.04 eV with the supercell's settings. Unless it is said below, a deep level stays put while those edges move, so its depth changes by that edge's shift.", "The formation energies and levels are from single points in our DFT code with r²SCAN, at the same k-point, on the structures that VASP relaxed: the perfect cell's and the defect's at charges of +3, +2, +1, 0 and −1. The elements' energies are our DFT code's too, as the chemical potentials are. The structures, the spins, the orbitals that decide which states count and the relaxation that follows a capture are VASP's. So are r²SCAN's own gap and band edges above.", "At a charge of −1, it has 3 Mg at 2.16 Å and 3 Cd at 2.24 Å, where O had 3 Mg at 2.14 Å and 3 Cd at 2.34 Å. At a charge of 0, with one unpaired electron and 60% of the atoms' spin on one N, it has 3 Mg at 2.22 Å and 3 Cd at 2.32 Å, where O had 3 Mg at 2.14 Å and 3 Cd at 2.34 Å. At a charge of +1, with two unpaired electrons and 57% of the atoms' spin on one N, it has 3 Mg at 2.21 to 2.33 Å and 3 Cd at 2.35 to 2.38 Å, where O had 3 Mg at 2.14 Å and 3 Cd at 2.34 Å. At a charge of +3, with two unpaired electrons and 81% of the atoms' spin on one N and one O, it has 1 O at 1.30 Å, 2 Mg at 2.14 Å and 1 Cd at 2.53 Å, where O had 3 Mg at 2.14 Å and 3 Cd at 2.34 Å (of which 1 Mg is now 2.45 Å away and 2 Cd are now 2.99 to 3.02 Å away), and lies 0.7 Å off the site, and one O atom has moved 0.9 Å towards the defect's site.", "These energies put the crystal 59 meV per atom above its competing phases of other formulas, so it is taken as level with them, which narrows the chemical potentials' range or fixes them.", "Where a closed shell's last filled and first empty orbitals lay close in energy and were at least partly localised, our DFT code relaxed it in r²SCAN both without spin and as a triplet. For the charge of +3, where they lay 0.43 eV apart, the triplet was then relaxed in VASP too, and there it lies 0.41 eV lower than the closed shell, and so takes its place. No state with opposed spins and no net moment was sought.", "At a charge of −1 the defect can capture a hole from the valence-band top, which frees 1.80 eV. The energy that the atoms then give to phonons is uncertain, since before they move the captured carrier may lie partly in a band, so it isn't given, and nor is what follows from it. Any error in HSE06's gap passes into these energies.", "This method gives each carrier all of its band edge's move from r²SCAN to HSE06, or none of it, though a carrier may really take a part. Carriers that several atoms near the defect share are given none, which may leave the calculated state too low at a charge of +3, +1 and 0. So the energy at a charge of +1 turns on that, and isn't settled. That leaves the list of stable charges and the levels (+3/+1) and (+1/0) unsettled.", "N₂ and O₂ are taken as no richer than at 1000 K and 1 bar, and all else is at 0 K. No growth is in equilibrium with so unstable a crystal. Its own atoms' chemical potentials are on average 0.06 eV higher than those that are used, and one element's may be many times that, which would shift the formation energies, but not the levels.", "Each charge's spin was chosen at a k-point that splits degenerate levels, and in PBEsol unless another came close there or a triplet was run as above, so a higher one may be the true one. Only the nearest neighbours are listed, so longer bonds may be left out. HSE06 often makes so wide a gap too narrow, by a few tenths of an eV or, in the widest, by over 2 eV, so levels may lie further from one edge or both than is given, and one just inside the true gap may be missed. The edges' error also passes into the formation energies of charged states, and of those with a shallow or localised carrier.", "With two or more holes, this defect may have a lower structure than the search found, since the atoms around it can then bond or move in more ways than were tried. So the values that this is likeliest to change aren't given, and the others are for the structures that were found."]}, "run_times": {"this_property": ["Our DFT code, r²SCAN single point, 7 runs: from 2 s (4 atoms, 256 k-points) to 56 s (72 atoms, 1 k-point, spin-polarised) on 4 vCPUs (Intel Xeon), summing to 4.1 min.", "Our DFT code, HSE06 single point with band energies (4 atoms, 256 k-points, bands at 2 k-points): 16 s on 16 vCPUs (AMD EPYC).", "Our DFT code, r²SCAN single point with band energies (4 atoms, 500 k-points, bands at 4 k-points): 9 s on 4 vCPUs (Intel Xeon Platinum 8124M).", "Our DFT code, r²SCAN DFPT Γ-point phonons, permittivity and Born charges with their ground state (4 atoms, 432 k-points, further k-points of its own for the field's response): 20 s on 4 vCPUs (Intel Xeon 6975P-C).", "pydefect, finite-size charge corrections, 25 runs: 2 to 3 s each on 4 vCPUs, summing to 58 s.", "Our DFT code, r²SCAN relaxation of a supercell's atoms, to compare its spins, 2 runs (72 atoms, 1 k-point): 60 s (2 steps) and 2.6 min (spin-polarised, 4 steps) on 4 vCPUs (Intel Xeon).", "Its runs, timed or not, include those on the perfect crystal, and any on an element, but not those behind its hull of competing phases."]}}